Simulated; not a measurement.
{"formula": "BaPuO3", "space_group": "Pnma", "property": "magnetic ground state among collinear orders", "method": {"name": "r²SCAN", "program": "dft", "known_error": "On compounds of Ce, Yb and the actinides in our tests, it told rightly whether a magnet has a net moment or is an antiferromagnet in 29 of 41, and gave moments to 30 of 43 that have no magnetic order."}, "notes": ["The moments are spins alone, and a site's is that within a sphere whose radius is about 0.4 of its atom's shortest bond.", "A label such as O1 counts that element's sites, in the structure's order.", "The values with spin–orbit coupling rest on a further run, with no atom moved and the spins started along c. All the others leave it out. A small change in an actinide's spin doesn't show that the coupling matters little.", "A partly filled 5f shell has several states in r²SCAN, and a calculation can end in one that is up to 0.1 eV per atom above the lowest, with another gap and another ranking of the magnetic orders.", "The moments on plutonium are the spins alone, without the orbital moment, which opposes the spin and is usually as large or larger. The real moments on plutonium, and their order, may be quite different, or they may vanish.", "r²SCAN puts the filled 5f levels of plutonium too high and the empty ones too low, so the real gap may be much wider than r²SCAN's, as it was by 1.5 to 2 eV in our tests of three dioxides."], "caution": "Some of these results are doubtful; see the notes after them.", "values": {"magnetic_order": "ferromagnetic", "kind_of_order_is_decided_in_this_method": false, "net_moment_μB_per_formula_unit": 4.0, "magnetisation_T": 0.55, "site_moments_μB": {"Pu": 3.56, "O1": -0.04, "O2": -0.04}, "with_spin_orbit": {"sizes_of_spin_moments_μB": {"Pu": 3.39}, "net_spin_moment_μB_per_formula_unit": 3.83}, "without_it_on_the_same_k_points": {"sizes_of_spin_moments_μB": {"Pu": 3.56}, "net_spin_moment_μB_per_formula_unit": 4.0}, "list_of_orders": [{"order": "parallel spins", "energy_meV_per_magnetic_atom": 0}, {"order": "spins opposed in 1/3 of the Pu–Pu pairs at 4.38 Å, 3/5 at 6.20 Å and none at 6.22 Å", "energy_meV_per_magnetic_atom": 5.5}, {"order": "spins opposed in 1/3 of the Pu–Pu pairs at 4.38 Å, 2/5 at 6.20 Å and all at 6.22 Å", "energy_meV_per_magnetic_atom": 6.3}, {"order": "spins opposed in 1/6 of the Pu–Pu pairs at 4.38 Å, 2/5 at 6.20 Å and none at 6.22 Å", "energy_meV_per_magnetic_atom": 6.8}, {"order": "spins opposed in all of the Pu–Pu pairs at 4.38 Å, none at 6.20 Å and none at 6.22 Å", "energy_meV_per_magnetic_atom": 22}]}, "structure": {"cell": {"a": 6.188, "b": 8.759, "c": 6.216}, "sites": [["Ba", "4c", 0.0169, 0.25, 0.4905], ["Pu", "4a", 0, 0, 0], ["O", "4c", 0.4846, 0.25, 0.5722], ["O", "8d", 0.2323, 0.5428, 0.731]], "relaxed_in": "r²SCAN", "starting_structure": "a measured one from the Crystallography Open Database"}, "ground_state": {"method": "r²SCAN", "program": "dft", "energy_above_hull_meV_per_atom": 0}, "notes_on_the_results": {"notes": ["By their coarse meshes of k-points, the list's energies can be several meV off.", "The magnetic order is undecided, since the lowest states are too close to rank with confidence. One of them has opposed spins and no net moment, and the values are for another. The pairs that O bridges at over 140° are Pu–O–Pu at 4.38 Å (156 to 159°).", "This is the lowest state found from 16 collinear starts. The list's distances and energies, per Pu, are from rougher runs with fewer k-points, on the structure relaxed from parallel spins. With the two compared states relaxed and with the full k-points, the best other state (spins opposed in 1/3 of the pairs at 4.38 Å, 4/5 at 6.20 Å and none at 6.22 Å) lies within 0.1 meV per Pu of it. The gap depends on the order: in r²SCAN and on the same k-points, another state, with opposed spins and no net moment, has a gap that is 0.06 eV wider. The list leaves out further states, from +8.0 up.", "The best other state, which lay at +16.2 meV per Pu in the rougher runs, has relaxed into a structure that differs from the ground state's by shifts of up to 0.12 Å. A start with parallel spins that is relaxed from there reaches no clearly lower form."]}}